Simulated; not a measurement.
{"formula": "NiP", "space_group": "Cmc2_1", "property": "electron–phonon coupling and superconductivity", "method": {"name": "Harmonic phonons and their coupling to the electrons by linear response in r²SCAN, without spin–orbit coupling, and then the isotropic Eliashberg equations, with an assumed μ* of 0.13, the conventional value (arXiv:cond-mat/9604124), which we take at the phonons' root mean square energy", "program": "dft", "known_error": "In our tests on 39 superconductors it gave 0.3 to 5.5 times the measured transition temperature, and typically 1.3 times, on 20 its λ was typically 1.5 times the value inferred from experiment, and a few metals that hardly superconduct, or don't, got transitions of up to 12 K."}, "notes": ["The mesh of phonons stands for a supercell 12 Å wide. The electrons' smearing of 0.4 eV, with which the phonons were calculated, can hide a weak charge-density wave. For the sums over the Fermi surface, the phonons and their coupling were interpolated onto a much denser mesh.", "With an eighth of the points on the mesh for the Fermi surface, λ comes out within 1%. The full mesh's density of states is within 3% of the converged one. The phonons' own mesh wasn't refined. At q = (0.5, 0.5, 0) and q = (0.5, 0.5, 0.5) in the reciprocal axes of the cell that is given, where a distortion would double the primitive cell, the phonons are merely interpolated, so an instability there could be missed.", "A transition temperature of zero means that none was found down to 0.1 K."], "caution": "Some of these results are doubtful; see the notes after them.", "structure": {"cell": {"a": 10.098, "b": 5.89, "c": 4.941}, "sites": [["Ni", "4a", 0, 0.0527, 0], ["Ni", "8b", 0.1463, 0.4437, 0.0303], ["P", "4a", 0, 0.3115, 0.3423], ["P", "8b", 0.1602, 0.1876, 0.6934]], "relaxed_in": "r²SCAN", "starting_structure": "a calculated one from the Materials Project"}, "values": {"electron_phonon_coupling_lambda": 0.29, "lambda_by_the_element_that_moves": {"Ni": 0.19, "P": 0.1}, "three_lowest_branches_share_of_lambda_percent": 21, "most_strongly_coupled_share_of_the_zone_that_gives_half_of_lambda_percent": 42, "superconducting_temperature_K": 0.0, "superconducting_temperature_at_other_mu_star_K": {"0.10": 0, "0.16": 0}, "superconducting_temperature_anisotropic_K": 0.0, "sommerfeld_coefficient_with_phonon_enhancement_mJ_per_K2_per_mol_of_formula_units": 2.1, "states_of_both_spins_at_fermi_level_per_eV_per_atom": 0.34, "plasma_energy_eV": 2.7, "root_mean_square_fermi_speed_1e6_m_per_s": 0.32, "coupling_weighted_logarithmic_mean_phonon_energy_meV": 21, "coupling_weighted_root_mean_square_phonon_energy_meV": 26, "lambda_times_mean_square_phonon_energy_meV2": 190, "phonon_energy_below_which_half_of_lambda_lies_meV": 20, "highest_phonon_energy_meV": 50}, "ground_state": {"method": "r²SCAN", "program": "dft", "energy_above_hull_meV_per_atom": 45, "magnetic_order": "none"}, "notes_on_the_results": {"notes": ["The density of states is averaged over much less than 0.1 eV, and a mean over that range differs from it.", "The remaining notes are on the crystal's structure and ground state.", "Another structure of this formula, a measured one (COD 1537574) in space group Pbca, lies 28 meV per atom below the crystal."]}, "run_times": {"this_property": ["r²SCAN single point, 2 runs (12 atoms): 14 s (72 k-points) and 53 s (600 k-points) on 4 vCPUs (Intel Xeon).", "r²SCAN relaxation (12 atoms, 256 k-points, 2 steps): 7 s on 16 vCPUs (Intel Xeon).", "r²SCAN DFPT electron–phonon coupling with its ground state, Boltzmann resistivity and Eliashberg equations (12 atoms, 216 k-points, 8-point q-mesh, 4,096-point fine k- and q-mesh): 68 min on 60 vCPUs (Intel Xeon).", "Together these used 68 vCPU-hours."]}}